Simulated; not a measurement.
{"title": "A matched pair for the selective deposition of HfO₂: Hf(NMe₂)₄, with OctPO₃H₂ as the inhibitor, on Ru(0001) and on HfO₂", "precursor": "Hf(NMe₂)₄ [tetrakis(dimethylamido)hafnium]", "inhibitor": "OctPO₃H₂ [octylphosphonic acid]", "co-reactant": "H₂O [water]", "series": ["Selective deposition: Hf(NMe₂)₄ [tetrakis(dimethylamido)hafnium], after each inhibitor, on two surfaces. The first is bare Ru(0001), and the second is amorphous HfO₂ with 6.7 OH per nm²"], "method": "Plane-wave PAW DFT, on periodic slabs. Learned potentials quenched any glass and proposed the poses and paths, and r²SCAN+rVV10 refined the lowest, so it gives the structures, bond lengths and charges. The other functionals' energies are single points on those structures, with hybrids only where the slab has a gap. A lower pose or path may exist, and only a few sorts of first reaction were searched. On a layer those were up to three sorts at what is left of the surface, and one attack on the inhibitor.", "known_errors": "Such calculations failed our test of whether they predict a measured selectivity. A kinetic rule, which we fixed beforehand, turned their energies into a call of growth on one surface, on the other, or with no selectivity. It was right for 22 of 50 published cases (44%), where always saying “no selectivity” is right for 25. Of the 25 selective cases it got 6 and had 3 backwards, and it called 9 of the other 25 selective. Where all the functionals agreed it was right for 19 of 38. On 24 further cases it got 11, as does that same guess. This tests the slabs, the energies and that rule together, and says nothing of any one energy's accuracy. The simpler comparisons of rates that are given here weren't tested themselves, and neither they nor the methods' agreement should be read as a forecast of whether or where a film grows. Each surface is one small, ideal patch, which is taken to stay as it is. A rate is that of the most reactive site that was found, however scarce, so a face with few such sites can seem as reactive as one with many. Steps, grain boundaries, dirt, later reactions, the precursor's decomposition in the gas and the growth of nuclei are left out, so a ratio of first steps' rates isn't a film's selectivity. This method's transition states missed our check against measurements: r²SCAN+rVV10 put 18 of 19, mostly of small molecules on silicon and metals, lower against the gas than experiments do, and was off by 0.38 eV on average (76% of their mean size, or 3.7 decades in a rate at 250 °C), and rev-vdW-DF2 by 0.30 eV (59%). A second check judged r²SCAN+rVV10's mean errors by pass marks that we fixed beforehand. Its measurements are mostly of small molecules, and its desorptions mostly of weakly bound ones, near 200 K. The 55 free-energy barriers to desorption from metals were 22% off, mostly too high, which passes, but is no better than guessing one value for all (rev-vdW-DF2 was 30% off, mostly too low, and misses). Without Au and Ag r²SCAN+rVV10's error is 32%, which would miss. The 31 on bare oxides and graphite were 18% off, which passes (rev-vdW-DF2 was 29% off, and misses). The 20 prefactors of desorption were 1.5 decades off, mostly too high, which only just passes, but is no better than guessing one value for all. The 16 free-energy barriers to a first reaction on metals were 26% off, mostly too low, which misses (rev-vdW-DF2 was 26% off, mostly too low, and misses). The 14 free-energy barriers to a layer's decomposition on metals were 51% off, mostly too high, which misses, and is no better than guessing one value for all (rev-vdW-DF2 was 50% off, and misses). The worst was four times too high, in a perfect layer that left its fragments no free site, and 3 more layers gave no value. The 10 chances that a precursor reacts at a collision were 4.2 decades off, too high in 8, which misses, and is no better than guessing one value for all (rev-vdW-DF2 was 4.0 decades off, too high in 8, and misses). About half of those references are our estimates from the dose that saturates a face, whereas the calculation is for its best site. The 12 chances that H₂ or CH₄ reacts at a collision with a metal were 1.6 decades off, too high in 12, which passes (rev-vdW-DF2 was 1.0 decades off, too high in 10, and passes). The 43 full layers' densities were 27% off, which misses. On metals the outcome was right for 42 of 43 molecules that react on heating, and 18 of 27 that leave whole, which misses. Another 5 of its slowest cases hadn't ended. No rate was checked for a precursor of Mo, Ru or Hf, on a native oxide, or for any precursor on a layer.", "definitions": "Energies are electronic ones, in eV, with no zero-point term. A binding energy, a top and a reaction energy count from the surface and the molecule apart, and are negative where they lie lower. A reaction's top is its highest saddle, or what stands in for one, and its products may lie higher still. Its barrier is that top above the whole molecule's bound state, as it's given. No barrier was searched between that state and the gas or a path's start, so the desorption barrier is taken as the binding's size. A reaction's values are those of the site where its path was followed, and its product may lie lower at another. A table of the fastest reaction's rates takes each method's own fastest at each temperature. But on a layer each reaction's way in from the gas was followed too, and gives the top where it's the harder step. A layer's loss counts from the intact layer, with any co-reactant apart. It's that of one of the better-held molecules, so a weaker one may go sooner, and the last ones later. A method that has no value for it is given r²SCAN+rVV10's in the fates. Those and the uptakes are a freshly dosed layer's, before any co-reactant. A star marks what is bound to the surface, and ·H a molecule or ligand that has taken up a hydrogen.", "rates": {"about": "Rates are by transition-state theory, from each named method's energies on r²SCAN+rVV10's structures, with a value for each temperature. The spread is the range of the methods' logarithms. rev-vdW-DF2 and optB88-vdW are close kin, so their agreement shows little. Gases are ideal, with their translation, rigid rotation, symmetry number and spin. Calculated vibrations are r²SCAN+rVV10's harmonic ones, of the whole molecule and of the surface's light atoms that it engages. A small imaginary one counts as real, and any under 50 cm⁻¹ is raised to that. Estimated vibrations come from a rule of ours, which turns a gas's rigid motions into soft vibrations and is fitted to calculated ones, so their prefactors are only typical ones. On 919 calculated states, most of them outside that fit, it misses the free energy's thermal part by 12% on average (about 13-fold in a rate at 280 °C), and by far more with bulky ligands, so it's shifted to match a like calculated state where there is one. For a bulky precursor that is bonded or reacting on an insulator's layer, that shift instead comes from fits of ours to how tightly its structure is held, made on about 4,000 calculated states. With each face left out in turn, they miss those states' thermal part by 5% on average (about threefold in a rate at 250 °C). They're less sure in the most crowded states, and at a top that is no saddle. On a conductor's layer the same fits are used, and are less sure, since they were made on insulators. They're corrected there by half of their mean miss on the clean face, for that precursor or else for others. Every site is taken to cover 0.2 nm², to match the calculated one, to ignore its neighbours and to trap each molecule that strikes it while it's empty. Desorption follows from that by detailed balance. “At once” marks a constant over kT/h, about 10¹³ s⁻¹, where this theory fails and no spread is given. A reaction's rate is how fast an unreacted site is converted for good, if that were its only reaction. A product can fall back until its by-product leaves, or until a further step uses it up, which is assumed to take a second. Only the time that a site spends unreacted is counted, so a rate can exceed that step's. A layer's group that leaves as a molecule counts as lost only once it's in the gas. An H atom that splits off an arriving molecule on a metal is assumed not to return. The rate includes the wait for a molecule, so it can't exceed the collisions, and methods that all reach that limit may still differ on the barrier. Tunnelling, other conformers and a weakly bound molecule's free gliding are left out, so the spread isn't the whole error. These are single steps on an ideal face, and not rates of growth.", "celsius": [150, 250, 350], "pressures_Pa": {"precursor": 10, "inhibitor": 100, "co-reactant": 100}}, "surfaces": {"Ru(0001)": {"is": "bare Ru(0001)", "work_function_eV": {"r²SCAN+rVV10": 5.15}}, "HfO₂": {"is": "amorphous HfO₂ with 6.7 OH per nm²", "note": "This is one patch of 1.2 nm² of one glass, whose sites differ from each other and from other patches'.", "slab's_band_edges_from_the_vacuum_eV": {"r²SCAN+rVV10": {"highest_filled": -5.69, "lowest_empty": -1.4}, "HSE06-D3(BJ)": {"highest_filled": -6.39, "lowest_empty": -1.07}}}}, "precursor_on_the_clean_surfaces": {"Ru(0001)": {"cell": "1.01 nm², 64 atoms before the gas, 3×3 k-points and 510 eV", "doubts": ["Some of these results are doubtful; see the notes after them."], "whole_molecule": {"held_by": "3 bonds between its Hf and the face's Ru and 3 bonds between its N and the face's Ru", "shortest_distances_Å": {"its Hf to the face's Ru": 2.85, "its N to the face's Ru": 2.22}, "its_most_stretched_bond": "Hf–N, by 5%", "bader_charge_of_the_bound_molecule_e": 0.01, "binding_energy_eV": {"r²SCAN+rVV10": -4.0, "rev-vdW-DF2": -3.24, "optB88-vdW": -3.21, "spread": "0.79 eV (20%)"}, "vibrations": "calculated", "desorption": {"log10_rate_constant_per_second": {"r²SCAN+rVV10": [-23.9, -14.8, -8.6], "rev-vdW-DF2": [-14.8, -7.4, -2.5], "optB88-vdW": [-14.5, -7.2, -2.3], "spread": [9.4, 7.6, 6.3]}}}, "fastest_reaction_by_r²SCAN+rVV10_at_250_C": {"equation": "Hf(NMe₂)₄ → C₈H₂₃HfN₄* + H*, by C–H scission", "doubts": ["Some of these results are doubtful; see the notes after them."], "sort": "scission of one of its C–H bonds", "lengths_at_its_top_Å": {"C–H, parting": 1.52}, "bader_charge_of_the_gas's_atoms_at_its_end_e": -0.48, "reaction_energy_eV": {"r²SCAN+rVV10": -4.51, "rev-vdW-DF2": -3.7, "optB88-vdW": -3.55, "spread": "0.96 eV (21%)"}, "vibrations": "calculated", "notes_on_the_results": {"doubts": ["On its path the molecule comes near its periodic image, so the values include that contact."]}}, "other_reactions": [{"equation": "Hf(NMe₂)₄ → Hf(NMe₂)₃* + NMe₂*", "doubts": ["Some of these results are doubtful; see the notes after them."], "r²SCAN+rVV10": {"reaction_energy_eV": -3.94}, "notes_on_the_results": {"doubts": ["At 250 °C its product mostly falls back.", "On its path the molecule comes near its periodic image, so the values include that contact."]}}], "notes_on_the_results": {"doubts": ["The bound molecule comes within 2.8 Å of its periodic image, so its energy includes that contact."]}}, "HfO₂": {"cell": "1.19 nm², 105 atoms before the gas, 1×1 k-points and 540 eV", "doubts": ["Some of these results are doubtful; see the notes after them."], "whole_molecule": {"held_by": "1 bond between its Hf and the face's O, 1 bond between its N and the face's Hf and 1 hydrogen bond between its N and the face's H", "shortest_distances_Å": {"its Hf to the face's O": 2.13, "its N to the face's Hf": 2.33, "its N to the face's H": 1.88}, "its_most_stretched_bond": "Hf–N, by 11%", "bader_charge_of_the_bound_molecule_e": 0.07, "binding_energy_eV": {"r²SCAN+rVV10": -2.19, "rev-vdW-DF2": -1.83, "optB88-vdW": -2.14, "HSE06-D3(BJ)": -2.18, "ωB97M-V": -2.24, "spread": "0.41 eV (19%)"}, "vibrations": "calculated", "desorption": {"log10_rate_constant_per_second": {"r²SCAN+rVV10": [-2.5, 2.2, 5.5], "rev-vdW-DF2": [1.7, 5.7, 8.3], "optB88-vdW": [-1.9, 2.7, 5.9], "HSE06-D3(BJ)": [-2.4, 2.3, 5.5], "ωB97M-V": [-3.2, 1.7, 5.0], "spread": [4.9, 4.0, 3.3]}}}, "fastest_reaction_by_r²SCAN+rVV10_at_250_C": {"equation": "O–H* + Hf(NMe₂)₄ → O–Hf(NMe₂)₃* + HNMe₂", "doubts": ["Some of these results are doubtful; see the notes after them."], "sort": "exchange of its NMe₂ with the face's O–H", "lengths_at_its_top_Å": {"O–H, parting": 1.1, "H–N, forming": 1.5, "Hf–O, forming": 2.56}, "desorption_barrier_of_the_by_product_eV": {"r²SCAN+rVV10": 1.08, "rev-vdW-DF2": 0.94, "optB88-vdW": 1.08, "HSE06-D3(BJ)": 0.92, "ωB97M-V": 1.17, "spread": "0.25 eV (23%)"}, "vibrations": "calculated and estimated", "notes_on_the_results": {"doubts": ["Another proposed path, which might be lower, came to nothing in DFT."]}}, "other_reactions": [{"equation": "Hf(NMe₂)₄ → HfC₈H₂₄N₄(H)*, with what it took from the face in brackets", "no_result": "DFT followed it, but its top, its product or its rate was unsound, so its values are left out. As calculated it wasn't clearly faster than those that are given, though it might be."}, {"equation": "Hf(NMe₂)₄ → Hf(NMe₂)₃* + NMe₂*", "no_result": "DFT followed it, but its top, its product or its rate was unsound, so its values are left out. As calculated it wasn't clearly faster than those that are given, though it might be."}], "notes_on_the_results": {"doubts": ["The face has rearranged under the bound molecule, in that 1 of its Hf–O bonds parted. The binding includes that, and no barrier to it was searched for."]}}}, "inhibitor_on_the_clean_surfaces": {"Ru(0001)": {"cell": "1.57 nm², 100 atoms before the gas, 3×3 k-points and 540 eV", "doubts": ["Some of these results are doubtful; see the notes after them."], "whole_molecule": {"held_by": "1 bond between its O and the face's Ru", "shortest_distances_Å": {"its O to the face's Ru": 2.14}, "its_most_stretched_bond": "O–H, by 3%", "bader_charge_of_the_bound_molecule_e": -0.1, "binding_energy_eV": {"r²SCAN+rVV10": -2.33, "rev-vdW-DF2": -1.88, "optB88-vdW": -2.06, "spread": "0.45 eV (19%)"}, "vibrations": "calculated", "desorption": {"log10_prefactor_per_second_at_250_C": 20.3, "log10_rate_constant_per_second": {"r²SCAN+rVV10": [-7.8, -2.4, 1.2], "rev-vdW-DF2": [-2.5, 1.9, 4.9], "optB88-vdW": [-4.6, 0.2, 3.4], "spread": [5.3, 4.3, 3.7]}}}, "fastest_reaction_by_r²SCAN+rVV10_at_250_C": {"equation": "OctPO₃H₂ → C₈H₁₈O₃P* + H*, by O–H scission", "doubts": ["Some of these results are doubtful; see the notes after them."], "sort": "scission of its O–H bond", "lengths_at_its_top_Å": {"O–H, parting": 1.24}, "bader_charge_of_the_gas's_atoms_at_its_end_e": -0.94, "reaction_energy_eV": {"r²SCAN+rVV10": -3.31, "rev-vdW-DF2": -2.7, "optB88-vdW": -2.87, "spread": "0.61 eV (18%)"}, "vibrations": "calculated", "log10_prefactor_per_second_at_250_C": 12.9, "notes_on_the_results": {"doubts": ["On its path the molecule comes near its periodic image, so the values include that contact."]}}, "other_reactions": [{"equation": "OctPO₃H₂ → C₈H₁₈O₃P* + H*, by C–H scission", "doubts": ["Some of these results are doubtful; see the notes after them."], "r²SCAN+rVV10": {"reaction_energy_eV": -2.84}, "notes_on_the_results": {"doubts": ["On its path the molecule comes near its periodic image, so the values include that contact.", "Its reaction energy is that of a lower form of the product, to which no way was calculated."]}}], "notes_on_the_results": {"doubts": ["The bound molecule comes within 2.5 Å of its periodic image, so its energy includes that contact."]}}, "HfO₂": {"cell": "2.39 nm², 210 atoms before the gas, 1×1 k-points and 540 eV", "whole_molecule": {"held_by": "1 bond between its O and the face's Hf and 2 hydrogen bonds between its H and the face's O", "shortest_distances_Å": {"its O to the face's Hf": 2.15, "its H to the face's O": 1.46}, "its_most_stretched_bond": "O–H, by 9%", "bader_charge_of_the_bound_molecule_e": -0.06, "binding_energy_eV": {"r²SCAN+rVV10": -2.39, "rev-vdW-DF2": -2.06, "optB88-vdW": -2.37, "HSE06-D3(BJ)": -2.52, "ωB97M-V": -2.33, "spread": "0.46 eV (19%)"}, "vibrations": "calculated", "desorption": {"log10_prefactor_per_second_at_250_C": 22.2, "log10_rate_constant_per_second": {"r²SCAN+rVV10": [-5.9, -0.5, 3.1], "rev-vdW-DF2": [-2.0, 2.7, 5.8], "optB88-vdW": [-5.7, -0.3, 3.3], "HSE06-D3(BJ)": [-7.5, -1.8, 2.1], "ωB97M-V": [-5.2, 0.1, 3.6], "spread": [5.5, 4.5, 3.7]}}}, "fastest_reaction_by_r²SCAN+rVV10_at_250_C": {"equation": "OH* + OctPO₃H₂ → C₈H₁₈O₃P* + H₂O, with further changes of bonds", "doubts": ["Some of these results are doubtful; see the notes after them."], "sort": "condensation of its O–H with the face's O–H group", "reaction_energy_with_the_by_product_in_the_gas_eV": {"r²SCAN+rVV10": -2.58, "rev-vdW-DF2": -2.25, "optB88-vdW": -2.57, "HSE06-D3(BJ)": -2.73, "ωB97M-V": -2.67, "spread": "0.48 eV (19%)"}, "desorption_barrier_of_the_by_product_eV": "The products lie under 0.1 eV higher apart than where the path ended, which may be a strained state.", "vibrations": "calculated and estimated", "notes_on_the_results": {"doubts": ["Its energy rises all the way to its products, with no transition state.", "Another proposed path, which might be lower, came to nothing in DFT.", "Bonds other than its own changed too, and the energies include that."]}}, "other_reactions": [{"equation": "OctPO₃H₂ → PC₈H₁₈O₃* + H*", "no_result": "DFT followed it, but its top, its product or its rate was unsound, so its values are left out. As calculated it wasn't clearly faster than those that are given, though it might be."}, {"equation": "OctPO₃H₂ → C₈H₁₈O₃P* + H*, by O–H scission", "doubts": ["Some of these results are doubtful; see the notes after them."], "r²SCAN+rVV10": {"reaction_energy_eV": -2.91}, "notes_on_the_results": {"doubts": ["At 250 °C its product mostly falls back.", "Another proposed path, which might be lower, came to nothing in DFT.", "A path with a saddle 0.11 eV lower was passed over, for its poorer product or its other stages."]}}]}}, "inhibitor_layers": {"Ru(0001)": {"form": "a layer of PC₈H₁₈O₃ from OctPO₃H₂, held by O–Ru bonds (OctPO₃H₂ → PC₈H₁₈O₃* + ½ H₂)", "molecules_in_the_cell": 9, "molecules_per_nm2": 5.7, "height_Å": 14.0, "bonds_to_the_face": {"O–Ru": {"for_each_molecule": 2.4, "mean_Å": 2.17}}, "share_of_the_face_hidden_from_above": 1.0, "widest_opening_from_above_Å": 0.0, "widest_opening_with_one_missing_Å": 0.5, "loss_by_heat": {"equation": "3 PC₈H₁₈O₃* → P₂C₁₆H₃₅O₅* + PC₈H₁₇O₃* + H₂O*", "doubts": ["An acid's layer on a metal may also decompose by C–H scission, which wasn't searched, and so may go far sooner than this.", "Some of these results are doubtful; see the notes after them."], "reaction_energy_eV": {"r²SCAN+rVV10": 0.81, "rev-vdW-DF2": 0.71, "optB88-vdW": 0.69, "spread": "0.12 eV (15%)"}, "vibrations": "calculated and estimated", "log10_rate_of_crossing_its_top_per_molecule_per_second": {"r²SCAN+rVV10": [-4.5, -1.1, 1.3], "rev-vdW-DF2": [-1.8, 1.1, 3.1], "optB88-vdW": [-1.7, 1.2, 3.1], "spread": [2.3, 1.8]}, "notes_on_the_results": {"doubts": ["By r²SCAN+rVV10 at 250 °C its product mostly falls back, so its rate of crossing is an upper limit on its decomposing by this path.", "Bonds changed as its surface was relaxed, so that may differ from its description.", "Bonds other than its own changed too, and the energies include that.", "In 3 PC₈H₁₈O₃* → P₂C₁₆H₃₅O₅* + PC₈H₁₇O₃* + H₂O* nothing was followed to the gas. Its products lie where the path ended, which may be far above their lowest places. So the molecule may decompose nearly as fast as it crosses that top."]}}}, "HfO₂": {"form": "a layer of PC₈H₁₇O₃ and H from OctPO₃H₂, held by O–Hf bonds, in place of some of the face's OH (OctPO₃H₂ + OH* → PC₈H₁₇O₃* + H* + H₂O)", "doubts": ["Some of these results are doubtful; see the notes after them."], "height_Å": 10.9, "bonds_to_the_face": {"O–Hf": {"for_each_molecule": 2.2, "mean_Å": 2.2}}, "hydrogen_bonds": {"the face's O–H to its O": {"for_each_molecule": 0.2, "mean_Å": 1.49}, "its O–H to the face's O": {"for_each_molecule": 0.3, "mean_Å": 1.55}}, "share_of_the_face_hidden_from_above": 1.0, "widest_opening_from_above_Å": 0.0, "widest_opening_with_one_missing_Å": 0.2, "face's_protons_left_in_the_cell": {"O–H": 3}, "loss_by_heat": {"equation": "OctPO₃H₂* → OctPO₃H₂", "doubts": ["Some of these results are doubtful; see the notes after them."], "reaction_energy_with_the_by_product_in_the_gas_eV": {"r²SCAN+rVV10": 2.77, "rev-vdW-DF2": 2.44, "optB88-vdW": 3.1, "HSE06-D3(BJ)": 2.74, "ωB97M-V": 3.07, "spread": "0.66 eV (24%)"}, "vibrations": "calculated", "log10_rate_per_molecule_per_second": {"r²SCAN+rVV10": [-9.2, -3.2, 0.0], "rev-vdW-DF2": [-5.4, 1.2], "optB88-vdW": [-13.2, -6.3, -1.7], "HSE06-D3(BJ)": [-8.9, -2.9, 0.4], "ωB97M-V": [-12.9, -6.1, -1.5]}, "notes_on_the_results": {"doubts": ["Its saddle is very loose, or another motion's.", "The layer is crowded, in that its weakest molecule gains 1.1 eV less than a lone one in r²SCAN+rVV10. Any one molecule's loss can relieve that, so a fast loss may only thin the layer."]}}, "loss_by_H₂O": {"equation": "C₈H₁₈O₃P* + H₂O → OctPO₃H₂ + OH*", "doubts": ["Where a top has no imaginary vibration, its softest one is taken as the reaction's.", "Some of these results are doubtful; see the notes after them."], "vibrations": "calculated", "notes_on_the_results": {"doubts": ["A stretch of its way has no located saddle, and a higher one may lie there.", "Its top has no imaginary vibration among the atoms that were moved, so it's very flat, or needs more of the face to move.", "The layer is crowded, in that its weakest molecule gains 1.1 eV less than a lone one in r²SCAN+rVV10. Any one molecule's loss can relieve that, so a fast loss may only thin the layer."]}}, "notes_on_the_results": {"doubts": ["A lone molecule's first product reacted further as DFT relaxed it, and the layer is of what it became. In a crowded layer that might not happen.", "Its first molecule's energy is -2.10 eV in r²SCAN+rVV10, where the separate calculation of its reactions on the clean face gave -2.58, at another site or in another pose or cell."]}}}, "precursor_on_a_full_layer": {"Ru(0001)": {"note": "These take the layer as given, though r²SCAN+rVV10 doesn't show it to stay at 350 °C.", "cell": "1.57 nm², with 370 atoms in the slab and its layer, 2×2 k-points and a cutoff of 540 eV", "whole_molecule": {"held_by": "no bond or hydrogen bond, going by distances", "shortest_distances_Å": {"its Hf to an inhibitor's H": 3.4}, "height_of_its_Hf_above_the_undisturbed_layer's_highest_heavy_atom_Å": 3.1, "bader_charge_of_the_bound_molecule_e": 0.02, "binding_energy_eV": {"r²SCAN+rVV10": -0.57, "rev-vdW-DF2": -0.51, "optB88-vdW": -0.8, "spread": "0.29 eV (51%)"}, "vibrations": "estimated", "desorption": {"log10_rate_constant_per_second": {"r²SCAN+rVV10": ["at once", "at once", "at once"], "rev-vdW-DF2": ["at once", "at once", "at once"], "optB88-vdW": [10.9, 12.5, "at once"]}}}}, "HfO₂": {"note": "These take the layer as given, though r²SCAN+rVV10 doesn't show it to stay at 350 °C.", "cell": "1.19 nm², with 273 atoms in the slab and its layer, 1×1 k-points and a cutoff of 540 eV", "not_searched": ["The clean face's reaction Hf(NMe₂)₄ → Hf(NMe₂)₃* + NMe₂* wasn't searched here."], "whole_molecule": {"held_by": "no bond or hydrogen bond, going by distances", "shortest_distances_Å": {"its H to an inhibitor's H": 2.25}, "height_of_its_Hf_above_the_undisturbed_layer's_highest_heavy_atom_Å": 2.3, "bader_charge_of_the_bound_molecule_e": 0.02, "binding_energy_eV": {"r²SCAN+rVV10": -0.6, "rev-vdW-DF2": -0.53, "optB88-vdW": -0.83, "HSE06-D3(BJ)": -0.6, "spread": "0.30 eV (50%)"}, "vibrations": "estimated", "desorption": {"log10_rate_constant_per_second": {"r²SCAN+rVV10": ["at once", "at once", "at once"], "rev-vdW-DF2": ["at once", "at once", "at once"], "optB88-vdW": [10.5, 12.2, "at once"], "HSE06-D3(BJ)": ["at once", "at once", "at once"]}}}, "notes_on_the_results": {"doubts": ["The search met a form of the layer that lies 0.37 eV below the one that it was given, and its energies count from that."]}}}, "precursor_on_a_layer_with_one_molecule_missing": {"Ru(0001)": {"note": "These take the layer as given, though r²SCAN+rVV10 doesn't show it to stay at 350 °C.", "cell": "1.57 nm², with 340 atoms in the slab and its layer, 2×2 k-points and a cutoff of 540 eV", "whole_molecule": {"held_by": "no bond or hydrogen bond, going by distances", "shortest_distances_Å": {"its H to an inhibitor's H": 2.08}, "height_of_its_Hf_above_the_undisturbed_layer's_highest_heavy_atom_Å": 0.9, "bader_charge_of_the_bound_molecule_e": 0.01, "binding_energy_eV": {"r²SCAN+rVV10": -0.74, "rev-vdW-DF2": -0.63, "optB88-vdW": -1.01, "spread": "0.38 eV (51%)"}, "vibrations": "estimated", "desorption": {"log10_rate_constant_per_second": {"r²SCAN+rVV10": [11.6, "at once", "at once"], "rev-vdW-DF2": ["at once", "at once", "at once"], "optB88-vdW": [8.4, 10.4, 11.8]}}}, "notes_on_the_results": {"doubts": ["The search met a form of the layer that lies 0.54 eV below the one that it was given, and its energies count from that."]}}, "HfO₂": {"note": "These take the layer as given, though r²SCAN+rVV10 doesn't show it to stay at 350 °C.", "cell": "1.19 nm², with 245 atoms in the slab and its layer, 1×1 k-points and a cutoff of 540 eV", "not_searched": ["The clean face's reaction Hf(NMe₂)₄ → Hf(NMe₂)₃* + NMe₂* wasn't searched here."], "whole_molecule": {"held_by": "no bond or hydrogen bond, going by distances", "shortest_distances_Å": {"its H to an inhibitor's H": 2.27}, "height_of_its_Hf_above_the_undisturbed_layer's_highest_heavy_atom_Å": 0.4, "bader_charge_of_the_bound_molecule_e": 0.01, "binding_energy_eV": {"r²SCAN+rVV10": -0.73, "rev-vdW-DF2": -0.67, "optB88-vdW": -1.06, "HSE06-D3(BJ)": -0.75, "ωB97M-V": -0.83, "spread": "0.39 eV (53%)"}, "vibrations": "estimated", "desorption": {"log10_rate_constant_per_second": {"r²SCAN+rVV10": [11.7, "at once", "at once"], "rev-vdW-DF2": [12.4, "at once", "at once"], "optB88-vdW": [7.8, 10.0, 11.4], "HSE06-D3(BJ)": [11.4, 12.9, "at once"], "ωB97M-V": [10.6, 12.2, "at once"], "spread": [4.6, null, null]}}}, "notes_on_the_results": {"doubts": ["The search met a form of the layer that lies 0.52 eV below the one that it was given, and its energies count from that."]}}}, "comparison": {"about": "These are calculated steps on ideal slabs, and no forecast of whether or where a film grows, even where the methods agree. A rule that we built on such steps called 22 of 50 published cases of selective deposition rightly (44%), where always saying “no selectivity” gets 25. What follows comes from the same states as the rates above. The precursor's uptake is how often an empty site gains it for at least a second. Where the bound molecule stays that long, every collision is assumed to count, less any that a calculated saddle before that state turns back. Otherwise it's the collisions times the chance of its likeliest reaction that leaves its central atom there. It has a range where a product can fall back or carry that atom off, or where the whole molecule, if it ignored its neighbours, would fill most sites but leaves within a second, as the further step that uses that state up takes a second or no time. Where r²SCAN+rVV10 has a by-product leave within that second, its calculated exit is the further step, and gives no range. By our own criterion the inhibitor stays where a lone molecule takes the layer's form within 100 s at 100 Pa, and then can't return to the gas within a second. A form that loses an H to a metal, or an acidic one to a bare metallic nitride's N or a metal's adsorbed O (whose hop to the metal is assumed), stays instead unless it's over 0.2 eV uphill in free energy, with that H adsorbed or gone as H₂ at 0.1 Pa, and always where we lack the H's energy. The layer is then taken to be complete, unless heat removes one of its molecules, or takes one over the top of a scission on a metal (other than a β hydrogen's), within a second, which may only thin it, and the precursor then has no rate. Nor has it where a form that wouldn't last crosses such a top, or loses one of two fragments other than H, sooner than it returns to the gas. Otherwise, where no form stays the surface is taken to be clean, though a few molecules may still break there, and where only another form does, whose layer wasn't calculated, the precursor has no rate. A layer is full by our own cut-off on what a further molecule gains, and a missing molecule's site is as it was before the inhibitor came. Further bonds, cross-links and reactions of a molecule's leftover ligands are left out, and only a few sorts of loss were searched. A form that has given off a by-product is assumed not to return, though on a hydroxylated oxide it might, by taking a neighbouring OH's proton.", "the_inhibitor's_fate": {"Ru(0001)": {"note": "These leave out a possible way of decomposing, which wasn't searched.", "r²SCAN+rVV10": ["stays", "stays", "thins or decomposes"], "rev-vdW-DF2": ["stays", "thins or decomposes", "thins or decomposes"], "optB88-vdW": ["stays", "thins or decomposes", "thins or decomposes"]}, "HfO₂": {"r²SCAN+rVV10": ["stays as fragments", "stays as fragments", "thins or decomposes"], "rev-vdW-DF2": ["stays as fragments", "stays as fragments", "thins or decomposes"], "optB88-vdW": ["stays as fragments", "stays as fragments", "stays as fragments"], "HSE06-D3(BJ)": ["stays as fragments", "stays as fragments", "thins or decomposes"], "ωB97M-V": ["stays as fragments", "stays as fragments", "stays as fragments"]}}, "log10_of_the_precursor's_uptake_on_Ru(0001)_over_that_on_HfO₂": {"without the inhibitor": {"r²SCAN+rVV10": [0.0, 0.0, 0.0], "rev-vdW-DF2": [0.0, 0.0, 0.2], "optB88-vdW": [0.0, 0.0, 0.0], "spread": [0.0, 0.0, 0.2]}}, "at_250_C": {"the inhibitor": "By r²SCAN+rVV10, on Ru(0001) the inhibitor stays, and on HfO₂ it stays as fragments. On Ru(0001) heat breaks up a better-held molecule of the layer in very roughly 10^1 s (3 PC₈H₁₈O₃* → P₂C₁₆H₃₅O₅* + PC₈H₁₇O₃* + H₂O*, +0.8 eV), though its fragments may rejoin. What that leaves can differ from the calculated gap. On Ru(0001) the layer may decompose far sooner than calculated, by a scission that wasn't searched. On Ru(0001) no rate is given for the layer's loss by H₂O. On HfO₂ the layer is of what a lone molecule went on to become (OctPO₃H₂ + OH* → PC₈H₁₇O₃* + H* + H₂O) after condensation of its O–H with the face's O–H group, which might not happen in a crowd. By rev-vdW-DF2 and optB88-vdW, on Ru(0001) it thins or decomposes. The film's own surface is like HfO₂, so in this model further doses of the inhibitor would fare on the film as they do there.", "without the inhibitor": "By r²SCAN+rVV10, on Ru(0001) the precursor binds by 4.0 eV and stays, and is assumed to be taken up at every collision, which is an upper limit, as any barrier on its way in is left out. On HfO₂ the precursor is taken up by reacting (O–H* + Hf(NMe₂)₄ → O–Hf(NMe₂)₃* + HNMe₂), at about 10^4 s⁻¹. Its calculated uptake is within tenfold on the two by all 3 methods. It's over 1 s⁻¹ on both by all 3 methods."}}, "run_times": {"about": "Measured hours of all the calculations that this pair draws on, most of which other records share. A card is a GPU.", "programs": ["dft", "dft", "PET-MAD-S 1.6.0", "dft-python", "simple-dftd3 1.7"], "r²SCAN+rVV10": {"core_hours": 5146.89}, "rev-vdW-DF2": {"core_hours": 379.68}, "optB88-vdW": {"core_hours": 560.98}, "HSE06-D3(BJ)": {"core_hours": 401.84, "card_hours": 0.08}, "ωB97M-V": {"core_hours": 1182.13, "card_hours": 0.19}, "searches, and other runs": {"core_hours": 2700.93, "card_hours": 0.39}}}